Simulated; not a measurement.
{"formula": "SnTe2Se6", "space_group": "C2/m", "property": "refractive index and optical absorption", "method": {"name": "r²SCAN+rVV10 by independent particles, moved to HSE06's gap, without excitons, local fields, phonons or spin–orbit coupling", "program": "dft", "known_error": "In our tests on 54 crystals with direct gaps over 1.2 eV, it missed the refractive index measured below the gap by 3% on average, while Abbe numbers were about a quarter too high, and absorption near the edge was often only half the measured."}, "notes": ["Local fields would lower the index and the absorption most for light polarised perpendicular to its layers. In our tests on four layered semiconductors, that index less the one within the layers was 0.2 to 0.6 too high, so a large birefringence may be half the real one, and a small one many times too small or of the wrong sign. If p, d or f levels of Te form a band edge, spin–orbit coupling mixes them, which can shrink the spread between polarisations.", "Coordinates of k are in the reciprocal axes of the conventional cell."], "caution": "Some of these results are doubtful; see the notes after them.", "values": {"refractive_index_at_long_wavelengths": 4.2, "electronic_permittivity": 17.6, "refractive_index_at_589_nm": 4.76, "refractive_index_at_589_nm_by_polarisation": {"at 24° from c": 4.17, "along b": 4.99, "at 36° from a": 5.12}, "birefringence_at_long_wavelengths": 0.49, "birefringence_at_589_nm": 0.951, "abbe_number": null, "onset_of_direct_absorption_at_1_per_μm_eV": 1.02, "onset_above_band_gap_eV": 0.42, "onset_of_direct_absorption_at_10_per_μm_eV": 1.45, "direct_absorption_at_589_nm_per_μm": 35, "efficiency_of_an_ideal_solar_cell_0.5_μm_thick_by_direct_absorption_percent": 13.9}, "structure": {"cell": {"a": 16.757, "b": 3.902, "c": 7.707, "beta": 102.26}, "sites": [["Sn", "2a", 0, 0, 0], ["Te", "4i", 0.3341, 0, 0.6674], ["Se", "4i", 0.1657, 0, 0.0696], ["Se", "4i", 0.1604, 0, 0.5912], ["Se", "4i", 0.504, 0, 0.7532]], "relaxed_in": "r²SCAN+rVV10", "starting_structure": "a calculated one from the Alexandria database"}, "ground_state": {"method": "r²SCAN+rVV10", "program": "dft", "energy_above_hull_meV_per_atom": 14, "magnetic_order": "none"}, "notes_on_the_results": {"notes": ["Every transition is moved up by 0.25 eV, which makes the least direct gap 1.02 eV, as in HSE06. The band gap in HSE06 is 0.60 eV, and without phonons nothing is absorbed between the two.", "The transition across r²SCAN+rVV10's least direct gap, at a point near k = (0.37, 0, 0.4), is allowed: its Kane energy 2|p|²/m is 1.58 eV, as a mean over polarisations.", "Some polarisation reaches 1 per μm at 1.02 eV, and at 1.30 eV all of them do, a spread of 0.29 eV. The first polarisation lies at 36° from c and the last at 37° from a, 76° apart.", "Up to 8 eV, the mean ε₂, smoothed, has peaks of 27 at 3.4 eV and 6.6 at 6.4 eV.", "Light of 589 nm lies above the direct gap, so the index there is the real part of a complex one, which we haven't tested and which can change fast with the wavelength. The mean index doesn't rise from 656 nm to 486, where it is 5.05 and 4.60, so it has no Abbe number.", "Sunlight (AM1.5G) offers 62.2 mA/cm² above the band gap of 0.60 eV, of which a film 500 nm thick on a mirror, with no reflection at its front, absorbs 46.5 by direct transitions. With only the radiative loss of a perfect absorber with that gap, a film's efficiency would be 13.9%. With so indirect a gap a real film also absorbs with a phonon's help, as silicon does, and could be far more efficient.", "Spin–orbit coupling, which is left out, narrows the least direct gap by 0.11 eV, and may move the onsets by as much.", "The onsets share the error of HSE06's gap. In our tests on 27 semiconductors to which it gave under 1 eV, HSE06 missed the measured gap by 0.2 eV on average.", "The remaining notes are on the crystal's structure and ground state.", "In r²SCAN+rVV10, a gap as narrow as this crystal's is often half the real one, or less."]}, "run_times": {"this_property": ["HSE06 single point with band energies (9 atoms, 80 k-points, bands at 7 k-points): 43 s on 16 vCPUs (AMD EPYC).", "r²SCAN+rVV10 single point with independent-particle optics, 2 runs (9 atoms, 162 k-points): 36 s (1 k-point for the optics, 15 empty bands) and 22 min (45 empty bands) on 4 vCPUs (AMD EPYC).", "Together these used 1.7 vCPU-hours."]}}